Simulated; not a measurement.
{"formula": "CeYZn2As2O2", "space_group": "P4mm", "property": "Bader charges", "method": {"name": "r²SCAN, with Bader's analysis of the density", "program": "our DFT code", "known_error": "In our tests on over 100 crystals, our DFT code's and VASP's mean charges of an element differed by 0.01 e in the median, and by about 0.3 e at most, in perchlorates, where our DFT code's match a calculation with all the electrons."}, "notes": ["A Bader charge is not an oxidation state: in a salt it's usually smaller, and in an alloy it also counts how the atoms share the space.", "Our own script averages the atoms' charges, and gives any maximum of the density on a bond between two like atoms of a non-metal or metalloid to those atoms.", "The remaining notes are on the crystal's structure and ground state.", "r²SCAN leaves the 4f electron of trivalent Ce at the Fermi level, which can make an insulator a metal. A partly filled 4f shell has several states in r²SCAN, and a calculation can end in one that is up to 0.1 eV per atom above the lowest.", "Beside the open 4f shell of trivalent Ce, Eu or Yb, the gap in r²SCAN usually opens at the 4f levels, and was 4 to 8 times too narrow in our tests on five oxides.", "r²SCAN can choose the wrong magnetic order, or give one to a crystal that really has none."], "caution": "The crystal's structure or ground state is in some doubt; see the notes after the results.", "values": {"mean_charges_e": {"Ce": 1.99, "Y": 2.16, "Zn": 0.51, "As": -1.21, "O": -1.38}, "mean_basin_volumes_Å3": {"Ce": 18.8, "Y": 14.2, "Zn": 13.9, "As": 28.1, "O": 13.1}}, "structure": {"cell": {"a": 3.995, "c": 8.967}, "sites": [["Ce", "1a", 0, 0, 0], ["Y", "1b", 0.5, 0.5, 0.2547], ["Zn", "2c", 0.5, 0, 0.6297], ["As", "1a", 0, 0, 0.4541], ["As", "1b", 0.5, 0.5, 0.8059], ["O", "2c", 0.5, 0, 0.1384]], "relaxed_in": "r²SCAN", "starting_structure": "a calculated one from the Open Quantum Materials Database"}, "ground_state": {"method": "r²SCAN", "program": "our DFT code", "energy_above_hull_meV_per_atom": 6, "magnetic_order": "ferromagnetic", "kind_of_order_is_decided_in_this_method": false}, "notes_on_the_results": {"notes": ["The remaining notes are on the crystal's structure and ground state.", "The magnetic order is undecided, since the lowest states are too close to rank with confidence.", "In its magnetic order, a distortion shifts atoms by up to 0.03 Å, which is averaged out in the structure that is given.", "The search for the ground state has two passes, and its times and messages cover both. That descent is used where it ends clearly lower. The competing phases had no such descent, so a magnetic one may have a lower state too, which would raise the crystal against it.", "The filling of the orbitals can lower the symmetry, and so split sites and k-points that would be equivalent. The space group, polarity and names of k-points here are those of the structure with any slight distortion averaged out. To within 0.01 Å, the relaxed atoms themselves have the space group Pm."]}, "run_times": {"this_property": ["Our DFT code, r²SCAN single point with Bader charges (8 atoms, 320 k-points, spin-polarised): 10 min on 4 vCPUs (Intel Xeon)."]}}